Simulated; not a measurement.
{"formula": "Tm(SeO3)F", "space_group": "P2_1/c", "property": "infrared spectrum", "method": {"name": "r²SCAN, from the harmonic vibrations at Γ and the Born charges", "program": "our DFT code", "known_error": "In our tests of r²SCAN on 200 measured infrared and Raman lines of 41 crystals, half of the frequencies were within 1.6% and nine in ten within 7%, soft ones worst, but no intensity was compared with a measurement; none of those tests used our PAW files with 4f in the core."}, "notes": ["By symmetry, the optical modes are 18Ag + 18Bg, seen in Raman spectra alone; and 17Au + 16Bu, seen in infrared spectra alone.", "Only a few kinds of bond are examined in naming a mode's motion, so it may also stretch others.", "The lines are at their harmonic, transverse frequencies. Stability away from Γ wasn't calculated. Intensities are areas, averaged over directions and for a mole of the formula as it's written. A relative one has the largest as 100, and is null where symmetry forbids the line. Brackets give the direction of the field that is absorbed. Only the main shares of the kinetic energy are given.", "The remaining notes are on the crystal's structure and ground state.", "Tm is calculated as trivalent, with its 4f electrons held in the core, so their moment and levels are left out. Its PAW file is pslibrary's, regenerated with an added f projector that was set by agreement with VASP.", "Tm's empty 4f level may really lie below the conduction band, and narrow the gap.", "The gap in r²SCAN is usually too narrow, unless a real 4f level lies inside it."], "values": {"infrared_active_lines": 33, "strongest_line_cm-1": 749, "its_intensity_km_per_mol": 589, "total_intensity_km_per_mol": 3256, "highest_polar_longitudinal_frequency_cm-1": 876, "lines": [{"frequency_cm-1": 63, "symmetry": "Bg", "relative_intensity": null, "raman_active": true, "kinetic_energy": "Tm 57%, Se 30%"}, {"frequency_cm-1": 76, "symmetry": "Ag", "relative_intensity": null, "raman_active": true, "kinetic_energy": "Tm 82%"}, {"frequency_cm-1": 92, "symmetry": "Au (∥ b)", "relative_intensity": 0, "raman_active": false, "kinetic_energy": "Tm 61%, Se 25%"}, {"frequency_cm-1": 98, "symmetry": "Ag", "relative_intensity": null, "raman_active": true, "kinetic_energy": "Tm 81%"}, {"frequency_cm-1": 104, "symmetry": "Bg", "relative_intensity": null, "raman_active": true, "kinetic_energy": "Tm 65%, Se 25%"}, {"frequency_cm-1": 109, "symmetry": "Au (∥ b)", "relative_intensity": 4, "raman_active": false, "kinetic_energy": "Tm 58%, Se 28%"}, {"frequency_cm-1": 109, "symmetry": "Ag", "relative_intensity": null, "raman_active": true, "kinetic_energy": "Tm 78%"}, {"frequency_cm-1": 109, "symmetry": "Bu (⊥ b)", "relative_intensity": 1, "raman_active": false, "kinetic_energy": "Tm 78%"}, {"frequency_cm-1": 115, "symmetry": "Au (∥ b)", "relative_intensity": 11, "raman_active": false, "kinetic_energy": "O 51%, F 35%"}, {"frequency_cm-1": 120, "symmetry": "Bg", "relative_intensity": null, "raman_active": true, "kinetic_energy": "Tm 41%, O 31%"}, {"frequency_cm-1": 121, "symmetry": "Bu (⊥ b)", "relative_intensity": 8, "raman_active": false, "kinetic_energy": "Tm 37%, Se 37%, O 15%"}, {"frequency_cm-1": 123, "symmetry": "Ag", "relative_intensity": null, "raman_active": true, "kinetic_energy": "Se 58%, O 26%", "motion": "shifts SeO₃ groups"}, {"frequency_cm-1": 133, "symmetry": "Bg", "relative_intensity": null, "raman_active": true, "kinetic_energy": "Se 47%, O 32%, Tm 19%", "motion": "shifts SeO₃ groups"}, {"frequency_cm-1": 139, "symmetry": "Bu (⊥ b)", "relative_intensity": 6, "raman_active": false, "kinetic_energy": "F 46%, Se 31%"}, {"frequency_cm-1": 143, "symmetry": "Au (∥ b)", "relative_intensity": 4, "raman_active": false, "kinetic_energy": "F 41%, O 27%, Se 19%"}, {"frequency_cm-1": 149, "symmetry": "Ag", "relative_intensity": null, "raman_active": true, "kinetic_energy": "Se 55%, O 31%", "motion": "shifts SeO₃ groups"}, {"frequency_cm-1": 154, "symmetry": "Bu (⊥ b)", "relative_intensity": 0, "raman_active": false, "kinetic_energy": "O 79%, Se 16%", "motion": "turns SeO₃ groups"}, {"frequency_cm-1": 167, "symmetry": "Bg", "relative_intensity": null, "raman_active": true, "kinetic_energy": "Tm 42%, Se 28%, O 27%"}, {"frequency_cm-1": 175, "symmetry": "Bg", "relative_intensity": null, "raman_active": true, "kinetic_energy": "Se 29%, O 29%, F 23%"}, {"frequency_cm-1": 178, "symmetry": "Au (∥ b)", "relative_intensity": 0, "raman_active": false, "kinetic_energy": "Tm 49%, Se 32%, O 16%"}, {"frequency_cm-1": 179, "symmetry": "Bu (⊥ b)", "relative_intensity": 4, "raman_active": false, "kinetic_energy": "O 35%, Se 30%, F 27%"}, {"frequency_cm-1": 193, "symmetry": "Ag", "relative_intensity": null, "raman_active": true, "kinetic_energy": "O 79%", "motion": "turns SeO₃ groups"}, {"frequency_cm-1": 200, "symmetry": "Au (∥ b)", "relative_intensity": 0, "raman_active": false, "kinetic_energy": "Se 53%, O 25%, Tm 20%", "motion": "shifts SeO₃ groups"}, {"frequency_cm-1": 208, "symmetry": "Ag", "relative_intensity": null, "raman_active": true, "kinetic_energy": "Se 43%, O 31%, F 22%"}, {"frequency_cm-1": 209, "symmetry": "Au (∥ b)", "relative_intensity": 0, "raman_active": false, "kinetic_energy": "O 39%, Se 32%, F 18%"}, {"frequency_cm-1": 210, "symmetry": "Ag", "relative_intensity": null, "raman_active": true, "kinetic_energy": "F 49%, Tm 18%, Se 17%"}, {"frequency_cm-1": 216, "symmetry": "Bu (⊥ b)", "relative_intensity": 38, "raman_active": false, "kinetic_energy": "Tm 40%, Se 33%, O 26%", "motion": "shifts SeO₃ groups"}, {"frequency_cm-1": 218, "symmetry": "Bg", "relative_intensity": null, "raman_active": true, "kinetic_energy": "O 63%, Se 21%", "motion": "turns SeO₃ groups"}, {"frequency_cm-1": 231, "symmetry": "Bg", "relative_intensity": null, "raman_active": true, "kinetic_energy": "F 34%, O 26%, Se 20%"}, {"frequency_cm-1": 242, "symmetry": "Bg", "relative_intensity": null, "raman_active": true, "kinetic_energy": "O 71%, Tm 16%", "motion": "turns SeO₃ groups"}, {"frequency_cm-1": 247, "symmetry": "Bu (⊥ b)", "relative_intensity": 18, "raman_active": false, "kinetic_energy": "O 84%", "motion": "turns SeO₃ groups"}, {"frequency_cm-1": 255, "symmetry": "Au (∥ b)", "relative_intensity": 7, "raman_active": false, "kinetic_energy": "O 78%", "motion": "turns SeO₃ groups"}, {"frequency_cm-1": 269, "symmetry": "Ag", "relative_intensity": null, "raman_active": true, "kinetic_energy": "O 81%", "motion": "turns SeO₃ groups"}, {"frequency_cm-1": 277, "symmetry": "Bg", "relative_intensity": null, "raman_active": true, "kinetic_energy": "O 66%, F 25%", "motion": "turns SeO₃ groups"}, {"frequency_cm-1": 279, "symmetry": "Au (∥ b)", "relative_intensity": 8, "raman_active": false, "kinetic_energy": "O 76%"}, {"frequency_cm-1": 286, "symmetry": "Bu (⊥ b)", "relative_intensity": 4, "raman_active": false, "kinetic_energy": "O 90%", "motion": "turns SeO₃ groups"}, {"frequency_cm-1": 288, "symmetry": "Ag", "relative_intensity": null, "raman_active": true, "kinetic_energy": "O 78%, F 16%", "motion": "turns SeO₃ groups"}, {"frequency_cm-1": 315, "symmetry": "Bu (⊥ b)", "relative_intensity": 8, "raman_active": false, "kinetic_energy": "F 79%"}, {"frequency_cm-1": 327, "symmetry": "Ag", "relative_intensity": null, "raman_active": true, "kinetic_energy": "O 56%, F 37%"}, {"frequency_cm-1": 340, "symmetry": "Au (∥ b)", "relative_intensity": 19, "raman_active": false, "kinetic_energy": "F 64%, O 27%"}, {"frequency_cm-1": 341, "symmetry": "Au (∥ b)", "relative_intensity": 2, "raman_active": false, "kinetic_energy": "O 88%", "motion": "bends SeO₃ groups"}, {"frequency_cm-1": 357, "symmetry": "Bg", "relative_intensity": null, "raman_active": true, "kinetic_energy": "F 72%, O 16%"}, {"frequency_cm-1": 364, "symmetry": "Ag", "relative_intensity": null, "raman_active": true, "kinetic_energy": "O 56%, F 42%"}, {"frequency_cm-1": 378, "symmetry": "Bu (⊥ b)", "relative_intensity": 8, "raman_active": false, "kinetic_energy": "O 87%", "motion": "bends SeO₃ groups"}, {"frequency_cm-1": 386, "symmetry": "Bg", "relative_intensity": null, "raman_active": true, "kinetic_energy": "O 72%, F 21%", "motion": "bends SeO₃ groups"}, {"frequency_cm-1": 403, "symmetry": "Bu (⊥ b)", "relative_intensity": 61, "raman_active": false, "kinetic_energy": "F 74%", "motion": "stretches Tm–F"}, {"frequency_cm-1": 407, "symmetry": "Ag", "relative_intensity": null, "raman_active": true, "kinetic_energy": "F 86%", "motion": "stretches Tm–F"}, {"frequency_cm-1": 432, "symmetry": "Au (∥ b)", "relative_intensity": 0, "raman_active": false, "kinetic_energy": "F 47%, O 45%", "motion": "stretches Tm–F"}, {"frequency_cm-1": 439, "symmetry": "Bg", "relative_intensity": null, "raman_active": true, "kinetic_energy": "O 52%, F 43%", "motion": "stretches Tm–F and Tm–O"}, {"frequency_cm-1": 446, "symmetry": "Bu (⊥ b)", "relative_intensity": 25, "raman_active": false, "kinetic_energy": "O 67%, Se 17%", "motion": "bends SeO₃ groups"}, {"frequency_cm-1": 449, "symmetry": "Ag", "relative_intensity": null, "raman_active": true, "kinetic_energy": "O 78%, Se 18%", "motion": "bends SeO₃ groups"}, {"frequency_cm-1": 476, "symmetry": "Au (∥ b)", "relative_intensity": 2, "raman_active": false, "kinetic_energy": "O 79%, Se 16%", "motion": "bends SeO₃ groups"}, {"frequency_cm-1": 477, "symmetry": "Bg", "relative_intensity": null, "raman_active": true, "kinetic_energy": "O 72%, F 15%", "motion": "bends SeO₃ groups"}, {"frequency_cm-1": 480, "symmetry": "Bu (⊥ b)", "relative_intensity": 35, "raman_active": false, "kinetic_energy": "O 84%", "motion": "bends SeO₃ groups"}, {"frequency_cm-1": 483, "symmetry": "Ag", "relative_intensity": null, "raman_active": true, "kinetic_energy": "O 89%", "motion": "bends SeO₃ groups"}, {"frequency_cm-1": 489, "symmetry": "Au (∥ b)", "relative_intensity": 26, "raman_active": false, "kinetic_energy": "O 53%, F 39%", "motion": "stretches Tm–F and Tm–O"}, {"frequency_cm-1": 491, "symmetry": "Bg", "relative_intensity": null, "raman_active": true, "kinetic_energy": "O 68%, F 19%", "motion": "bends SeO₃ groups"}, {"frequency_cm-1": 644, "symmetry": "Au (∥ b)", "relative_intensity": 71, "raman_active": false, "kinetic_energy": "O 83%", "motion": "stretches Se–O antisymmetrically"}, {"frequency_cm-1": 650, "symmetry": "Ag", "relative_intensity": null, "raman_active": true, "kinetic_energy": "O 83%", "motion": "stretches Se–O antisymmetrically"}, {"frequency_cm-1": 684, "symmetry": "Bu (⊥ b)", "relative_intensity": 22, "raman_active": false, "kinetic_energy": "O 84%", "motion": "stretches Se–O antisymmetrically"}, {"frequency_cm-1": 686, "symmetry": "Bg", "relative_intensity": null, "raman_active": true, "kinetic_energy": "O 86%", "motion": "stretches Se–O antisymmetrically"}, {"frequency_cm-1": 742, "symmetry": "Au (∥ b)", "relative_intensity": 6, "raman_active": false, "kinetic_energy": "O 84%, Se 15%", "motion": "stretches Se–O antisymmetrically"}, {"frequency_cm-1": 749, "symmetry": "Bu (⊥ b)", "relative_intensity": 100, "raman_active": false, "kinetic_energy": "O 86%", "motion": "stretches Se–O antisymmetrically"}, {"frequency_cm-1": 751, "symmetry": "Bg", "relative_intensity": null, "raman_active": true, "kinetic_energy": "O 85%", "motion": "stretches Se–O antisymmetrically"}, {"frequency_cm-1": 760, "symmetry": "Ag", "relative_intensity": null, "raman_active": true, "kinetic_energy": "O 82%, Se 17%", "motion": "stretches Se–O antisymmetrically"}, {"frequency_cm-1": 818, "symmetry": "Bu (⊥ b)", "relative_intensity": 38, "raman_active": false, "kinetic_energy": "O 89%", "motion": "stretches Se–O"}, {"frequency_cm-1": 823, "symmetry": "Au (∥ b)", "relative_intensity": 13, "raman_active": false, "kinetic_energy": "O 90%", "motion": "stretches Se–O symmetrically"}, {"frequency_cm-1": 825, "symmetry": "Ag", "relative_intensity": null, "raman_active": true, "kinetic_energy": "O 91%", "motion": "stretches Se–O symmetrically"}, {"frequency_cm-1": 842, "symmetry": "Bg", "relative_intensity": null, "raman_active": true, "kinetic_energy": "O 88%", "motion": "stretches Se–O"}]}, "structure": {"cell": {"a": 6.498, "b": 6.839, "c": 7.062, "beta": 98.35}, "sites": [["Tm", "4e", 0.1368, 0.1415, 0.3249], ["Se", "4e", 0.3534, 0.6193, 0.2902], ["O", "4e", 0.1744, 0.0306, 0.6481], ["O", "4e", 0.1775, 0.6919, 0.7793], ["O", "4e", 0.4814, 0.185, 0.3612], ["F", "4e", 0.162, 0.1194, 0.0258]], "relaxed_in": "r²SCAN", "starting_structure": "a calculated one from the Materials Project"}, "ground_state": {"method": "r²SCAN", "program": "our DFT code", "energy_above_hull_meV_per_atom": 0, "magnetic_order_without_4f_moments": "none"}, "notes_on_the_results": {"notes": ["The Born charges, as means over directions and each element's atoms, are 4.02 for Tm, 2.95 for Se, −1.85 for O and −1.43 for F. A line's dipole needn't follow from the mean Born charges, since their principal values run from 2.18 to 3.61 for Se, from −3.16 to −0.84 for O and from −2.04 to −0.92 for F."]}, "run_times": {"this_property": ["Our DFT code, r²SCAN DFPT Γ-point phonons, permittivity and Born charges with their ground state (24 atoms, 36 k-points): 8.1 min on 16 vCPUs (AMD EPYC)."]}}